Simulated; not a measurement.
{"material": "A free film of monoclinic (P2₁/c) Hf0.5Zr0.5O2 with (-101) faces, 10 layers of cations thick, at its crystal's own lattice, bare", "series": ["A free film of monoclinic (P2₁/c) Hf0.5Zr0.5O2 with (-101) faces, at its crystal's own lattice, bare. What changes is the thickness.", "A free film of a compound in the phase monoclinic (P2₁/c) with (-101) faces, 10 layers of cations thick, at its crystal's own lattice, bare. What changes is the compound.", "A free film of Hf0.5Zr0.5O2 with faces that come from the fluorite cube's {110}, 10 layers of cations thick, at its crystal's own lattice, bare. What changes is the phase and its face."], "method": "Plane-wave PAW DFT in VASP 6.6.1, with static nuclei and a 600 eV cutoff, on a neutral periodic film of Hf10Zr10O40 with 14 Å of vacuum and a dipole correction. It was cut from the crystal's r²SCAN+rVV10 structure (indexed on a cell of 5.107, 5.209 and 5.268 Å at 90.0°, 99.2° and 90.0°), with a face of 5.209 × 6.726 Å at 90.0°. Hf and Zr fill alternate planes, which cross the film. Energies are on a 2×1 k-mesh that is shifted off Γ. Levels are on a 2×2 one with Γ, which can miss a band's edge, and so are HSE06's energies, as differences from r²SCAN+rVV10's. One-shot HSE06 is HSE06's energy and levels on r²SCAN+rVV10's orbitals, without self-consistency. There is no vibrational energy, substrate or electrode. The learned potential PET-MAD, with an electrostatic term of ours, relaxed 454 arrangements of a face on 2 cuts between the layers of cations, with the inside held, and then 18 whole films. It also relaxed 9 starts made from the forms that like films take at another thickness or strain, in a smaller cell or in a like compound, or from its own with Hf and Zr exchanged. With steps from PET-MAD, r²SCAN+rVV10 relaxed 2 structures, and this is the lowest that keeps the phase. The others ended +0.09 eV from it. No larger cell was searched, and no other phase unless this film or a like one fell into it. Every atom was free, with no symmetry. The other functionals' values are single points on that structure and on its crystal's. By our own marks, a film keeps its phase if at most a twentieth of its middle layers' bonds break, as few are new, and as vectors they lie within 0.42 Å of the crystal's on average. A bond that moves by over 1.2 Å counts as broken.", "known_errors": ["r²SCAN+rVV10's bare surface energies, as means over Wulff shapes, against 17 measured on oxides, nearly all by calorimetry on powders: 28% off on average (our mark is 25%), and 7 are too large in size; the changes between them are 79% off (mark 50%), and 37 of 49 go the right way. This missed our marks. The measurements disagree too: monoclinic ZrO2 has 3.45 J/m² by its heat of solution (Radha et al., 2009), and 1.93 by that of adsorbing water (Drazin and Castro, 2015).", "r²SCAN+rVV10's shifts of the outer atoms, against 18 from diffraction on TiO2, Al2O3, MgO and ZnO: 64% off on average (our mark is 40%), and 12 are too large in size; 16 of 18 have the right sign. This missed our marks.", "The crystals' ionisation energies in HSE06, one-shot or self-consistent, against 9 from photoemission on oxides and GaN: 7% off on average (our mark is 10%), and 3 are too large in size; the changes between them are 71% off (mark 50%), and 24 of 27 go the right way. This missed our marks.", "A search with twice the effort, from another seed, found a lower form, by over 0.02 J/m², in 0 of 40 bare films that keep their phase. The largest gain was 0.00 J/m², or 0% of their mean surface energy.", "The records give the forms so found, but a film with no such start may have missed as much.", "In PBEsol, Quantum ESPRESSO's energies for each area differ from VASP's by 1.1% on average, in 82 of our bare films.", "On average over the 306 of our bare Hf0.5Zr0.5O2 films that had both, one-shot HSE06 differs from self-consistent HSE06 by 0.2% in the energy for each area, +0.05 eV (+0.6%) in the ionisation energy and +0.13 eV (+2.4%) in the gap."], "thickness_at_the_crystal's_density_nm": 1.97, "r²SCAN+rVV10_phase": "Of the 78 bonds that its middle has as cut, it has broken 0, and it has made 0 new. As vectors they lie 0.04 Å from the crystal's. The coordination there is 6.8. So it keeps its phase.", "energies": {"about": "The film's energy over that of its crystal, for the area of its two faces, so it's their mean.", "surface_energy_J_per_m2": {"r²SCAN+rVV10": 1.746, "r²SCAN": 1.524, "PBEsol": 1.417, "LDA": 1.628, "one-shot HSE06": 1.403, "spread_as_percent_of_the_main_value": 20}, "the_compound's_usual_phase": "monoclinic (P2₁/c)", "the_film's_energy_over_that_phase's_crystal_meV_per_cation": {"r²SCAN+rVV10": 381.8, "r²SCAN": 333.4, "PBEsol": 309.8, "LDA": 356.0, "one-shot HSE06": 306.7}}, "r²SCAN+rVV10_stress": {"about": "The film's stress beyond its crystal's, as the mean of its two faces. It's positive where a face would shrink, and x is along the cell's first axis.", "surface_stress_N_per_m": {"xx": -2.39, "yy": 4.9, "xy": -0.01}}, "levels_eV": {"the_top's_vacuum_over_the_bottom's": {"r²SCAN+rVV10": -0.01, "r²SCAN": -0.01, "PBEsol": -0.01, "LDA": 0.0}, "about_the_edges": "Against the vacuum beside each face. The film's own edges are its last filled and first empty levels, wherever in the film they lie. The crystal's edges are those of the bulk, placed by the mean potential at the middle layers' cations, so they leave out surface states and confinement.", "the_film's_own_edges": {"r²SCAN+rVV10": {"top": {"ionisation_energy": 6.9, "electron_affinity": 2.53}, "bottom": {"ionisation_energy": 6.9, "electron_affinity": 2.54}, "gap": 4.36}, "one-shot HSE06": {"top": {"ionisation_energy": 7.64, "electron_affinity": 2.05}, "bottom": {"ionisation_energy": 7.65, "electron_affinity": 2.06}, "gap": 5.59}}, "the_crystal's_edges": {"r²SCAN+rVV10": {"top": {"ionisation_energy": 6.89, "electron_affinity": 2.62}, "bottom": {"ionisation_energy": 6.89, "electron_affinity": 2.63}, "gap": 4.27}, "one-shot HSE06": {"top": {"ionisation_energy": 7.62, "electron_affinity": 2.17}, "bottom": {"ionisation_energy": 7.63, "electron_affinity": 2.18}, "gap": 5.45}}}, "r²SCAN+rVV10_structure": {"about": "Coordinations are Hoppe's effective ones, with their weighted bond lengths. An anion's charge is Bader's, with its hydrogens'. A face's anions are those down to 1.2 Å under its outer layer of cations.", "space_group_within_0.05_A": "P2_1", "its_cut_leaves_two_like_faces": true, "the_crystal": {"coordination": 6.7, "bond_A": 2.134, "bader_charge_e": 2.66, "anions": ["4 O on 3 cations at 2.09 Å, -1.31 e", "4 O on 4 cations at 2.20 Å, -1.36 e"]}, "layers_of_cations_from_the_top": {"coordination": [4.9, 6.8, 6.7, 6.8, 6.8, 6.8, 6.8, 6.7, 6.8, 4.9], "bond_A": [2.064, 2.131, 2.139, 2.135, 2.135, 2.135, 2.135, 2.139, 2.131, 2.065], "bader_charge_e": [2.58, 2.66, 2.66, 2.66, 2.66, 2.66, 2.66, 2.66, 2.66, 2.58]}, "spacings_between_them_A": [1.787, 1.936, 1.998, 1.955, 1.972, 1.956, 1.997, 1.94, 1.79], "their_changes_from_the_crystal's_percent": [-9.6, -1.8, 1.0, -0.8, -0.3, -0.8, 1.0, -1.6, -9.5], "each_face's_anions_and_any_foreign_ones_inside": {"top": ["1 O on 2 cations at 2.01 Å, -1.27 e", "3 O on 3 cations at 2.11 Å, -1.31 e"], "bottom": ["1 O on 2 cations at 2.01 Å, -1.27 e", "3 O on 3 cations at 2.11 Å, -1.31 e"]}, "cell_A": [[5.209, 0.0, 0.0], [0.0, 6.726, 0.0], [0.0, 0.0, 33.6]], "fractional_positions": {"O": "0.5223 0.0598 0.7919; 0.7380 0.6091 0.7664; 0.2692 0.5553 0.7592; 0.8763 0.2780 0.7355; 0.3849 0.1563 0.7208; 0.7700 0.8728 0.7098; 0.2446 0.8132 0.7020; 0.6366 0.5464 0.6785; 0.1257 0.3929 0.6723; 0.7429 0.1252 0.6503; 0.2628 0.0567 0.6407; 0.3521 0.6472 0.6176; 0.8498 0.7995 0.6174; 0.7580 0.3887 0.5922; 0.2411 0.3212 0.5837; 0.1470 0.8991 0.5588; 0.6484 0.0625 0.5581; 0.7418 0.6445 0.5340; 0.2597 0.5751 0.5254; 0.3424 0.1627 0.5011; 0.8425 0.3184 0.4992; 0.7597 0.9060 0.4748; 0.2419 0.8365 0.4663; 0.1484 0.4184 0.4421; 0.6474 0.5818 0.4414; 0.7412 0.1599 0.4166; 0.2583 0.0924 0.4081; 0.3495 0.6816 0.3829; 0.8519 0.8340 0.3826; 0.7629 0.4245 0.3595; 0.2431 0.3559 0.3499; 0.6272 0.0888 0.3277; 0.1375 0.9349 0.3219; 0.7446 0.6687 0.2983; 0.2699 0.6085 0.2903; 0.8839 0.3268 0.2790; 0.3750 0.2034 0.2648; 0.7692 0.9263 0.2410; 0.2379 0.8722 0.2337; 0.0236 0.4217 0.2081", "Hf": "0.5362 0.3206 0.7623; 0.0418 0.0986 0.6937; 0.5422 0.8338 0.6543; 0.0412 0.6096 0.5803; 0.5398 0.3532 0.5376; 0.0399 0.1280 0.4627; 0.5413 0.8712 0.4200; 0.0424 0.6476 0.3459; 0.5421 0.3830 0.3064; 0.0362 0.1608 0.2377", "Zr": "0.4896 0.8319 0.7536; 0.9768 0.5790 0.7158; 0.4598 0.3552 0.6399; 0.9606 0.0952 0.5951; 0.4587 0.8694 0.5213; 0.9587 0.6117 0.4789; 0.4607 0.3857 0.4051; 0.9599 0.1261 0.3604; 0.4767 0.9026 0.2844; 0.9894 0.6491 0.2465"}}, "run_times": ["a crystal's r²SCAN+rVV10 relaxation in VASP, with steps from PET-MAD (12 atoms): 255 s on 16 vCPUs (AMD EPYC).", "a search of the faces with the learned potential PET-MAD, 2 runs (60 atoms): 318 to 350 s each on 16 vCPUs (AMD EPYC, Intel Xeon).", "a film's r²SCAN+rVV10 relaxation in VASP, with steps from PET-MAD, 2 runs (60 atoms): 610 to 1,232 s each on 16 vCPUs (Intel Xeon).", "relaxations with the learned potential PET-MAD (60 atoms): 66 s on 8 vCPUs (AMD EPYC).", "a film's single points in VASP, in r²SCAN+rVV10, r²SCAN, PBEsol and the LDA, with Bader's charges by critic2 (60 atoms): 696 s on 16 vCPUs (Intel Xeon).", "a film's one-shot HSE06 single point in VASP, after one in r²SCAN+rVV10 (60 atoms): 1,164 s on 16 vCPUs (AMD EPYC).", "a crystal's single points in VASP, in r²SCAN+rVV10, r²SCAN, PBEsol and the LDA, with Bader's charges by critic2 (12 atoms): 119 s on 8 vCPUs (Intel Xeon).", "a crystal's one-shot HSE06 single point in VASP, after one in r²SCAN+rVV10, 2 runs (12 atoms): 100 to 210 s each on 8 vCPUs (AMD EPYC, Intel Xeon).", "a crystal's single points in VASP, in r²SCAN+rVV10, r²SCAN, PBEsol and the LDA, with Bader's charges by critic2 (12 atoms): 322 s on 16 vCPUs (AMD EPYC)."]}